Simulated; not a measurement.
{"formula": "MgCdGe2P4", "space_group": "I-4", "property": "Seebeck coefficient against doping and temperature", "of": {"carriers": "electrons"}, "method": {"name": "Boltzmann equation at a constant relaxation time, on r²SCAN's bands with spin–orbit coupling", "program": "The DFT code and BoltzTraP2 26.3.1"}, "notes": ["BoltzTraP2 interpolated the bands from 467 k-points that symmetry leaves distinct, and misses further points near the edges by about 2 meV.", "Each mass is that of one parabolic band with as many electrons and the same conductivity or Seebeck coefficient.", "The values without an axis are for grains of all orientations side by side.", "While one sign of carrier conducts, the coefficient depends on how the relaxation time changes with energy, and not on its length. The second set of values has scattering in proportion to the density of states, which in doped crystals missed measurements by more, nearly always falling short, and sometimes had the wrong sign.", "Doping only moves the Fermi level in the static crystal's bands, which is crude at 10²¹ per cm³. Phonon drag and polarons are left out, and whether the crystal can be so doped or so heated isn't calculated.", "The remaining notes are on the crystal's structure and ground state.", "The gap in r²SCAN is typically 20 to 30% too narrow, by our tests."], "caution": "Some of these results are doubtful; see the notes after them.", "structure": {"cell": {"a": 5.76, "c": 10.725}, "sites": [["Mg", "2a", 0, 0, 0], ["Cd", "2c", 0, 0.5, 0.25], ["Ge", "2b", 0, 0, 0.5], ["Ge", "2d", 0, 0.5, 0.75], ["P", "8g", 0.218, 0.2529, 0.6233]], "relaxed_in": "r²SCAN", "starting_structure": "a calculated one from the Open Quantum Materials Database"}, "values": {"net_doping_per_cm3": [1e+18, 1e+19, 1e+20, 1e+21], "seebeck_coefficient_microvolt_per_K": {"300 K": [-544, -348, -167, -61], "600 K": [-652, -455, -264, -112], "900 K": [-717, -519, -324, -150]}, "seebeck_coefficient_with_scattering_by_density_of_states_microvolt_per_K": {"300 K": [-472, -278, -108, -18], "600 K": [-574, -376, -188, -43], "900 K": [-635, -437, -243, -74]}, "seebeck_coefficient_by_axis_microvolt_per_K": {"a": {"300 K": [-545, -349, -167, -62], "600 K": [-653, -456, -265, -114], "900 K": [-719, -521, -326, -153]}, "c": {"300 K": [-542, -346, -166, -59], "600 K": [-650, -452, -262, -108], "900 K": [-712, -514, -319, -143]}}, "conductivity_over_relaxation_time_1e18_per_ohm_m_s": {"300 K": [0.073, 0.72, 6.9, 54], "600 K": [0.062, 0.61, 6.0, 49], "900 K": [0.052, 0.52, 5.1, 43]}, "conductivity_over_relaxation_time_by_axis_1e18_per_ohm_m_s": {"a": {"300 K": [0.07, 0.7, 6.7, 53], "600 K": [0.06, 0.6, 5.8, 48], "900 K": [0.051, 0.51, 5.0, 43]}, "c": {"300 K": [0.077, 0.77, 7.2, 56], "600 K": [0.065, 0.65, 6.3, 51], "900 K": [0.054, 0.53, 5.2, 44]}}, "undoped_seebeck_coefficient_microvolt_per_K": {"900 K": -211}, "undoped_seebeck_coefficient_with_scattering_by_density_of_states_microvolt_per_K": {"900 K": 93}, "undoped_seebeck_coefficient_by_axis_microvolt_per_K": {"a": {"900 K": -219}, "c": {"900 K": -195}}, "undoped_conductivity_over_relaxation_time_1e18_per_ohm_m_s": {"900 K": 0.00026}, "undoped_conductivity_over_relaxation_time_by_axis_1e18_per_ohm_m_s": {"a": {"900 K": 0.00025}, "c": {"900 K": 0.00027}}, "undoped_carriers_of_each_sign_per_cm3": {"900 K": 2900000000000000.0}, "fermi_level_above_the_conduction_band_bottom_eV": {"300 K": [-0.09, -0.03, 0.04, 0.2], "600 K": [-0.26, -0.14, -0.01, 0.17], "900 K": [-0.45, -0.27, -0.08, 0.14]}, "conductivity_mass_in_electron_masses": {"300 K": [0.39, 0.39, 0.41, 0.52], "600 K": [0.46, 0.46, 0.47, 0.57], "900 K": [0.55, 0.55, 0.56, 0.66]}, "seebeck_mass_in_electron_masses": {"300 K": [1.5, 1.5, 1.5, 2.1], "600 K": [1.7, 1.7, 1.8, 2.1], "900 K": [1.9, 1.9, 1.9, 2.0]}, "highest_power_factor_over_relaxation_time_1e10_W_per_m_K2_s": {"300 K": 20, "600 K": 62, "900 K": 97}, "doping_at_that_power_factor_per_cm3": {"300 K": 7e+20, "600 K": 8e+20, "900 K": 9e+20}, "seebeck_coefficient_at_that_power_factor_microvolt_per_K": {"300 K": -73, "600 K": -126, "900 K": -157}, "with_a_coefficient_of_at_least_100_microvolt_per_K": {"highest_power_factor_over_relaxation_time_1e10_W_per_m_K2_s": {"300 K": 20}, "doping_at_that_power_factor_per_cm3": {"300 K": 3e+20}, "seebeck_coefficient_at_that_power_factor_microvolt_per_K": {"300 K": -112}}, "gap_of_these_bands_eV": 1.75}, "ground_state": {"method": "r²SCAN", "program": "dft", "energy_above_hull_meV_per_atom": 0, "magnetic_order": "none"}, "notes_on_the_results": {"notes": ["The bands have a gap of 1.75 eV, against a gap of 1.76 eV without spin–orbit coupling.", "Within 0.3 eV of their bottom, the conduction bands have minima at a point near k = (0.17, 0, 1) (4 valleys), at a point near k = (0, 0, 0.08) (2 valleys, 0.01 eV higher), at the zone-boundary point k = (0.5, 0.5, 0) (2 valleys, 0.01 eV higher) and at the zone-boundary point k = (0.5, 0.5, 0) (2 valleys, 0.12 eV higher). Here k is in the reciprocal axes of the conventional cell. Valleys with a barrier of under 15 meV between them count as one.", "The undoped values hang on the gap, and the coefficient above all on the assumption that electrons and holes have the same relaxation time. At 900 K the two sets disagree even in its sign, so the bands alone don't settle it. At 900 K they hold only for a perfect crystal, since a real one's defects can outnumber so few carriers. At 900 K the coefficient can be tens of μV/K off, since the sums count no state over 18 kT from the Fermi level. At 300 and 600 K the gap is too wide for the sums to give them.", "The highest power factor is sought among the dopings of 10¹⁷ to 10²¹ per cm³ that give the coefficient the carriers' own sign, and leave the Fermi level within 0.5 eV of the gap. At 300 K its coefficient is under 100 μV/K in size, so the carriers' own conduction of heat would leave a poor thermoelectric."], "on_the_method": {"known_error": "In our only tests with gaps over 1 eV in r²SCAN, on three oxides and TiCoSb, whose gaps reach 2.2 eV, it fell short of all 14 measured coefficients, typically by a third."}}, "run_times": {"this_property": ["r²SCAN+SOC single point with band energies, 4 runs (8 atoms, 4×4×4 k-mesh): from 13 s (bands at 33 k-points) to 48 s (bands at 260 k-points) on 16 vCPUs (AMD EPYC), summing to 1.9 min.", "BoltzTraP2, band interpolation and Boltzmann transport (8 atoms, 18 bands, 467 irreducible k-points): 25 s on 4 vCPUs (AMD EPYC).", "BoltzTraP2, band interpolation and search for valleys (8 atoms, 18 bands, 467 irreducible k-points): 20 s on 4 vCPUs (AMD EPYC).", "Together these used 34 vCPU-minutes."]}}